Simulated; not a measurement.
{"formula": "CsFeBr4", "space_group": "Pnma", "property": "altermagnetism and spin splitting", "method": {"name": "r²SCAN+U+rVV10 (U = 2.5 eV on Fe)", "program": "dft", "known_error": "Its classing of a given order agreed with a second analysis for all 137 antiferromagnets in our tests, so it is as sure as the calculated order and structure."}, "notes": ["These values belong to the calculated collinear order, which may well not be the real one, and another order would have others.", "In the calculated order, spins are opposed in all of the Fe–Fe pairs at 5.56 Å and in none at 6.15 Å. The real crystal's pattern can be another.", "The remaining notes are on the crystal's structure and ground state.", "A real form can lie above another if it is made at high pressure or temperature. DFT can also misrank two forms, as r²SCAN puts rutile above anatase, and hcp Co above bcc.", "In our tests on five chlorides and bromides, the gap in r²SCAN with a U was up to 1.5 eV too narrow.", "r²SCAN+U+rVV10 can choose the wrong magnetic order, or give one to a crystal that really has none."], "values": {"is_altermagnet": false, "largest_spin_moment_within_a_sphere_μB": 3.89, "best_other_order_less_best_altermagnet_meV_per_magnetic_atom": -1.4}, "structure": {"cell": {"a": 12.092, "b": 7.429, "c": 9.785}, "sites": [["Cs", "4c", 0.1803, 0.25, 0.1784], ["Fe", "4c", 0.0726, 0.25, 0.6918], ["Br", "4c", 0.2345, 0.25, 0.5592], ["Br", "4c", 0.4089, 0.25, 0.9361], ["Br", "8d", 0.0815, -0.002, 0.8369]], "relaxed_in": "r²SCAN+U+rVV10 (U = 2.5 eV on Fe)", "starting_structure": "a measured one from the Crystallography Open Database"}, "ground_state": {"method": "r²SCAN+U+rVV10", "program": "dft", "energy_above_hull_meV_per_atom": 11, "magnetic_order": "antiferromagnetic"}, "notes_on_the_results": {"notes": ["It isn't an altermagnet, since an inversion takes one spin's atoms to the other's, which makes the two spins' bands the same at every k-point. Of the orders that were searched, the best altermagnet lies 1.4 meV per Fe higher. That compares the best order of each sort on the structure and k-points of the search's rougher runs, and so leaves out what each gains by relaxing.", "The remaining notes are on the crystal's structure and ground state.", "Another structure of this formula, one built by analogy with a form of CsFeI₄, in space group P2_1/c, lies 10 meV per atom below the crystal."]}}